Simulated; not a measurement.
{"material": "amorphous Si₄O₅N₂", "defect": "Ni in place of Si", "method": "These results are calculated by density functional theory, in the hybrid HSE06 unless a key names another functional. The film is modelled by 6 periodic cells, with no surface, which were chosen from 32 for a low energy, a wide gap and few dangling bonds. First learned NEP potentials quenched them from the melt at about 4 K/ps and a chosen density, with springs against gas molecules, and the learned PET-MAD-S 1.6 annealed those. r²SCAN then aged each by keeping whichever of over 100 local disturbances lowered it, and r²SCAN+rVV10 relaxed it to zero stress. Plain r²SCAN then relaxed its atoms once more. Each site is a random Si atom of a cell. The film only relaxes about the defect, and isn't melted or annealed with it, so an impurity that was there during growth may be bonded otherwise. Our plane-wave PAW DFT code relaxed each charge at fixed volume and spin, first in r²SCAN (500 eV) from distorted starts and from the neighbouring charges' structures, and then in HSE06 (450 eV) from the best of those, at the k-point (¼, ¼, ¼), with Γ too for the band edges. Spin–orbit coupling and zero-point motion are left out. Charged cells have Kumagai and Oba's correction, and vertical levels that of Gake et al., both in our own code, with the film's dielectric constants from perturbation theory in r²SCAN, at Γ in one to three of its cells. A carrier that is trapped away from the defect gets a point charge of its own, even in a neutral cell. Where such a neutral has one pair and no spin, the defect's point charge is shifted by the dipole of the ions' moves. With a distant carrier the correction is rough, and can be off by more than the error stated below.", "known_error": "In our tests, mostly on vacancies, H and main-group guests in oxides and nitrides, a site's thermodynamic level in HSE06 moved by 0.05 eV in VASP at the same structures (root mean square), by 0.2 in a cell four times as large, and by 0.2 with 60% more starts, which moved a mean of six sites by 0.1. Most hardly moved, and a few by 1 eV or more. Those starts moved HSE06's vertical levels by 0.4 eV, and formation energies in both HSE06 and r²SCAN by 0.2, apart from two sites in Si₃N₄. Where we compared them, HSE06's gaps of such cells lay from about 1.5 eV under measured ones (SiO₂ and AlN) to about 1 over (Nb₂O₅), so whether a level near an edge is in a real film's gap isn't settled.", "check_against_measurements": "We found no measured level of an identified defect in an amorphous nitride. In HSE06, eleven vertical levels in amorphous oxides were 0.9 eV from measured absorption, photoemission and detrapping energies (root mean square), which misses our bar of 0.6, though an absorption also has the attraction that these leave out. The error in a change was 1.2 eV, against 2.1 for predicting none. HSE06's thermodynamic levels in two silicate glasses failed against redox potentials in melts: under 80% of pairs were in order, and changes were worse than predicting none. A melt compensates each charge and these cells don't, and the errors follow the defect's charge, by about 1 eV for each unit.", "warnings": ["Some of these results are doubtful; see the notes after them."], "definitions": "A level is the Fermi level at which two relaxed charges are equal in energy, whatever barrier lies between them. A vertical level keeps the atoms of its first charge, and has no attraction between electron and hole. Each method's edges are its own highest filled and lowest empty levels of the same cell with nothing added. They can be tail states, and they and the film's own traps can lie on the miscoordinated atoms that a fast quench leaves. U is the level at which a charge gains an electron less that at which it loses one. It is given only at sites where every carrier is on or beside the defect, and the spin on the Ni changes in both steps with no bond between anions made or broken, so its mean needn't be the difference of the mean levels. A carrier counts as spread if under about half of it lies in a sphere of 15 atoms' volume. So small a cell can't hold a shallow, hydrogen-like state. A state with no unpaired electron is spin-restricted. Some vertical levels' final states were also tried with two unpaired electrons, of parallel or opposed spins, and the lowest that is on or beside the defect counts. Each method has its own state of each charge, which is the lowest that it found before any correction, except that one with a spread carrier has to be 0.7 eV lower to count, and one with a carrier trapped elsewhere 0.5 eV. Charges that weren't tried can be lower, as the film itself can trap further carriers. A bond is any contact within 0.45 Å of the covalent radii's sum that no third atom bridges at over 80°. But two cations, or two anions, that have two N or O neighbours in common count as bonded only if they share a filled orbital near the gap. Formation energies have the Fermi level at the method's own valence edge, and exchange atoms with fcc Ni and Si. They leave out what the glass itself gained, where undoing the defect shows a gain. If the Ni held all the change, its formal valence would be the charge plus 4.", "charges_tried": ["+1", "0", "−1", "−2"], "charges_left_out_as_too_large_for_the_cell": ["−3"], "sites": 6, "levels": [{"charges": "+1/0", "above_valence_edge_in_hse06_ev": null, "below_conduction_edge_in_hse06_ev": null, "above_valence_edge_by_site_in_hse06_ev": [0.82, -0.27, -0.03, null, 0.37, 0.43], "above_valence_edge_where_all_carriers_are_on_or_beside_the_defect_in_hse06_ev": {"mean": -0.27, "sites": 1}, "above_valence_edge_in_r2scan_ev": null, "notes_on_hse06": ["At 2 of the 6 sites a carrier lies mainly on the film's atoms beyond the defect's first neighbours at charge +1 and 0, in a trap that the film has anyway or that the defect made.", "At 2 of the 6 sites it lies below the valence edge, so charge +1 is at best metastable.", "At 2 of the 6 sites a carrier lies mainly on the film's atoms beyond the defect's first neighbours at charge +1, in a trap that the film has anyway or that the defect made.", "At 1 of the 6 sites the spin changes on the atoms beside the Ni, and hardly on the Ni itself.", "At 1 of the 6 sites there is no value, as at charge +1 two holes may do better in the bond that they make in the cell with nothing added, which the search didn't settle."]}, {"charges": "0/−1", "above_valence_edge_in_hse06_ev": {"mean": 1.01, "standard_deviation": 0.69, "sites": 6}, "below_conduction_edge_in_hse06_ev": {"mean": 4.44, "standard_deviation": 0.69, "sites": 6}, "above_valence_edge_by_site_in_hse06_ev": [1.92, 1.86, 0.79, 0.37, 0.65, 0.49], "above_valence_edge_where_all_carriers_are_on_or_beside_the_defect_in_hse06_ev": {"mean": 0.84, "standard_deviation": 0.69, "sites": 4}, "above_valence_edge_in_r2scan_ev": {"mean": 0.72, "standard_deviation": 0.54, "sites": 6}, "notes_on_hse06": ["At 2 of the 6 sites a carrier lies mainly on the film's atoms beyond the defect's first neighbours at charge 0, in a trap that the film has anyway or that the defect made.", "At 1 of the 6 sites the spin changes on the atoms beside the Ni, and hardly on the Ni itself."]}, {"charges": "−1/−2", "above_valence_edge_in_hse06_ev": {"mean": 2.78, "standard_deviation": 0.47, "sites": 6}, "below_conduction_edge_in_hse06_ev": {"mean": 2.67, "standard_deviation": 0.51, "sites": 6}, "above_valence_edge_by_site_in_hse06_ev": [2.63, 2.34, 2.74, 2.56, 2.73, 3.69], "above_valence_edge_in_r2scan_ev": {"mean": 2.48, "standard_deviation": 0.44, "sites": 6}, "notes_on_hse06": ["At 2 of the 6 sites the spin changes on the atoms beside the Ni, and hardly on the Ni itself."]}], "vertical_levels": [{"from_charge": "+1", "to_charge": "0", "above_valence_edge_in_hse06_ev": {"mean": 0.62, "sites": 1}, "below_conduction_edge_in_hse06_ev": {"mean": 4.7, "sites": 1}, "above_valence_edge_by_site_in_hse06_ev": [null, 0.62, null, null, null, null], "notes_on_hse06": ["At 5 of the 6 sites there is no value, as a carrier lay away from the defect, the orbital nearest the gap wasn't the defect's, the changed state wasn't found on it, a calculation failed, or a relaxed state is in doubt. Any mean leaves such sites out."]}, {"from_charge": "0", "to_charge": "−1", "above_valence_edge_in_hse06_ev": {"mean": 2.16, "standard_deviation": 0.71, "sites": 4}, "below_conduction_edge_in_hse06_ev": {"mean": 3.27, "standard_deviation": 0.81, "sites": 4}, "above_valence_edge_by_site_in_hse06_ev": [null, 3.15, null, 2.16, 1.76, 1.56], "notes_on_hse06": ["At 2 of the 6 sites there is no value, as a carrier lay away from the defect, the orbital nearest the gap wasn't the defect's, the changed state wasn't found on it, or a calculation failed. Any mean leaves such sites out."]}, {"from_charge": "−1", "to_charge": "0", "above_valence_edge_in_hse06_ev": {"mean": 0.62, "sites": 1}, "below_conduction_edge_in_hse06_ev": {"mean": 4.71, "sites": 1}, "above_valence_edge_by_site_in_hse06_ev": [null, 0.62, null, null, null, null], "notes_on_hse06": ["At 5 of the 6 sites there is no value, as a carrier lay away from the defect, the orbital nearest the gap wasn't the defect's, the changed state wasn't found on it, or a calculation failed. Any mean leaves such sites out."]}, {"from_charge": "−1", "to_charge": "−2", "above_valence_edge_in_hse06_ev": {"mean": 4.2, "standard_deviation": 0.55, "sites": 6}, "below_conduction_edge_in_hse06_ev": {"mean": 1.25, "standard_deviation": 0.65, "sites": 6}, "above_valence_edge_by_site_in_hse06_ev": [3.79, 5.0, 3.9, 3.83, 3.89, 4.81]}, {"from_charge": "−2", "to_charge": "−1", "above_valence_edge_in_hse06_ev": {"mean": 1.79, "standard_deviation": 0.48, "sites": 5}, "below_conduction_edge_in_hse06_ev": {"mean": 3.69, "standard_deviation": 0.53, "sites": 5}, "above_valence_edge_by_site_in_hse06_ev": [1.79, null, 1.66, 1.27, 1.67, 2.57], "notes_on_hse06": ["At 1 of the 6 sites there is no value, as a carrier lay away from the defect, the orbital nearest the gap wasn't the defect's, the changed state wasn't found on it, or a calculation failed. Any mean leaves such sites out."]}], "u_by_charge_in_hse06_ev": {"−1": {"mean": 2.69, "standard_deviation": 0.72, "sites": 2}}, "states_in_hse06": [{"charge": "+1", "sites_by_where_its_carriers_lie": null, "sites_where_it_is_the_lowest_of_the_charges_tried_somewhere_in_the_gap": 3, "sites_where_the_lowest_charge_is_unknown_as_one_has_no_energy": 1, "sites_by_unpaired_electrons": null, "sites_by_element_with_most_spin": null, "the_guests_spin_and_bonds_are_of": null, "spin_on_the_added_Ni_where_the_state_has_unpaired_electrons": null, "bonds_of_the_added_Ni": null, "formation_energy_in_r2scan_ev": null}, {"charge": "0", "sites_by_where_its_carriers_lie": {"on or beside the defect": 4, "some trapped elsewhere in the film": 2}, "sites_where_it_is_the_lowest_of_the_charges_tried_somewhere_in_the_gap": 5, "sites_where_the_lowest_charge_is_unknown_as_one_has_no_energy": 1, "sites_by_unpaired_electrons": {"2": 4, "4": 2}, "sites_by_element_with_most_spin": {"Ni": 4, "N": 2}, "the_guests_spin_and_bonds_are_of": "the 4 of these sites with no carrier elsewhere", "spin_on_the_added_Ni_where_the_state_has_unpaired_electrons": {"mean": 1.42, "standard_deviation": 0.72, "sites": 4}, "bonds_of_the_added_Ni": {"O": {"mean_number": 3.2, "mean_length_angstrom": 1.83}, "N": {"mean_number": 1.0, "mean_length_angstrom": 2.0}}, "formation_energy_in_r2scan_ev": {"mean": 7.27, "standard_deviation": 1.15, "sites": 6}}, {"charge": "−1", "sites_by_where_its_carriers_lie": {"on or beside the defect": 6}, "sites_where_it_is_the_lowest_of_the_charges_tried_somewhere_in_the_gap": 5, "sites_where_the_lowest_charge_is_unknown_as_one_has_no_energy": 1, "sites_by_unpaired_electrons": {"3": 6}, "sites_by_element_with_most_spin": {"Ni": 6}, "spin_on_the_added_Ni_where_the_state_has_unpaired_electrons": {"mean": 2.01, "standard_deviation": 0.2, "sites": 6}, "bonds_of_the_added_Ni": {"O": {"mean_number": 2.7, "mean_length_angstrom": 1.84}, "N": {"mean_number": 1.2, "mean_length_angstrom": 1.9}}, "formation_energy_in_r2scan_ev": {"mean": 7.99, "standard_deviation": 0.74, "sites": 6}}, {"charge": "−2", "sites_by_where_its_carriers_lie": {"on or beside the defect": 6}, "sites_where_it_is_the_lowest_of_the_charges_tried_somewhere_in_the_gap": 5, "sites_where_the_lowest_charge_is_unknown_as_one_has_no_energy": 1, "sites_by_unpaired_electrons": {"2": 6}, "sites_by_element_with_most_spin": {"Ni": 6}, "spin_on_the_added_Ni_where_the_state_has_unpaired_electrons": {"mean": 1.74, "standard_deviation": 0.04, "sites": 6}, "bonds_of_the_added_Ni": {"O": {"mean_number": 2.7, "mean_length_angstrom": 1.92}, "N": {"mean_number": 1.2, "mean_length_angstrom": 2.01}}, "formation_energy_in_r2scan_ev": {"mean": 10.47, "standard_deviation": 1.16, "sites": 6}}], "film": {"cells": 6, "atoms_in_a_cell": {"N": 20, "O": 50, "Si": 40}, "atoms_of_all_its_cells_by_number_of_bonds_in_r2scan": {"N": {"2": 3, "3": 117}, "O": {"2": 298, "3": 2}, "Si": {"3": 1, "4": 239}}, "density_in_r2scan_rvv10_g_per_cm3": 2.5, "static_dielectric_constant_in_r2scan": 4.69, "electronic_dielectric_constant_in_r2scan": 2.55, "gap_in_hse06_ev": 5.45, "gap_in_r2scan_ev": 4.48, "cells_found_to_trap_one_hole_stably_with_nothing_added_in_hse06": "6 of 6", "level_of_that_hole_above_valence_edge_in_hse06_ev": {"mean": 0.21, "standard_deviation": 0.18, "sites": 6}, "cells_found_to_trap_one_electron_stably_with_nothing_added_in_hse06": "6 of 6", "level_of_that_electron_above_valence_edge_in_hse06_ev": {"mean": 4.62, "standard_deviation": 0.86, "sites": 6}}, "notes_on_the_results": {"warnings": ["HSE06 often shares a hole between two O in silica, as at five of our six sites of Al there, where spin resonance finds it on one."]}, "run_times": ["a batch of r²SCAN relaxations in our DFT code, 124 runs (110 atoms): 12 to 1,061 s each on 16 vCPUs (AMD EPYC, Intel Xeon).", "a batch of r²SCAN single points in our DFT code, 6 runs (110 atoms): 8 to 16 s each on 16 vCPUs (AMD EPYC).", "a batch of HSE06 relaxations in our DFT code, 42 runs (110 atoms): 64 to 7,018 s each on 16 vCPUs (AMD EPYC).", "a batch of HSE06 single points in our DFT code, 12 runs (110 atoms): 26 to 6,793 s each on 16 vCPUs (AMD EPYC).", "a further HSE06 single point in our DFT code, 2 runs (110 atoms): 849 to 1,166 s each on 8 vCPUs (Intel Xeon).", "a further HSE06 single point in our DFT code, with no result (110 atoms): 3 s on 8 vCPUs (Intel Xeon)."]}